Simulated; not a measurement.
{"formula": "Mg2ZnSeS2", "space_group": "Cmc2_1", "property": "point defect", "of": {"defect": "Mg vacancy"}, "method": {"name": "r²SCAN supercell at one k-point, searched from several starting structures in PBEsol, corrected for its size, and set against HSE06's band edges", "program": "VASP 6.6.1, with our DFT code for the band edges and the permittivity, and pydefect 0.10.1 for the correction", "known_error": "This sort of defect wasn't checked systematically, but donors' levels deeper than 0.1 eV were 0.4 eV from measured ones on average, and anion vacancies' 0.6 eV, and localised holes were up to 0.8 eV too deep; formation energies were 0.5 eV off for Schottky and Frenkel pairs, nearly all in halides, and a like calculation of neutral oxygen vacancies was 0.8 eV off."}, "notes": ["Charges from +4 to −2 were calculated, in a supercell of 48 atoms whose images lie 9.6 Å apart. There, at one mean-value k-point, away from Γ, VASP relaxed 52 defect structures with PBEsol, and then, with r²SCAN, the best at each charge that the defect held. A relaxation stops, often at its first step in the second functional, once it is predicted to gain under 4 meV more in the first or 8 meV in the second, and that gain is counted. One that runs out of steps may have up to 50 meV left. The size correction (after Kumagai and Oba) uses a static permittivity of 7.0 to 7.6 by axis.", "The remaining notes are on the crystal's structure and ground state.", "The gap in r²SCAN is typically 20 to 30% too narrow, by our tests."], "caution": "Some of these results are doubtful; see the notes after them.", "values": {"host_band_gap_eV": 3.81, "stable_charges": [2, -1, -2], "transition_levels": [{"charges": "+2/-1", "above_valence_band_eV": null, "below_conduction_band_eV": null}, {"charges": "-1/-2", "above_valence_band_eV": 1.98, "below_conduction_band_eV": 1.83, "kind": "hole localised at the defect"}], "formation_energy_with_fermi_level_at_valence_band_top_eV": {"+4": 1.43, "+3": 0.8, "+2": 0.6, "+1": 2.14, "0": 2.77, "-1": 3.59, "-2": 5.57}, "formation_energy_with_fermi_level_in_mid_gap_eV": 1.69, "growth_for_these_energies": {"favours_the_defect": "most", "chemical_potentials_from_elements_at_0_K_eV": {"Mg": -3.09}, "in_equilibrium_with": ["the phases into which the crystal would decompose, in its place", "elemental Se", "solid MgS from the Materials Project", "solid ZnSe from the Materials Project", "solid ZnS from the Materials Project"]}, "opposite_growth": {"chemical_potentials_from_elements_at_0_K_eV": {"Mg": -1.24}, "in_equilibrium_with": ["the phases into which the crystal would decompose, in its place", "elemental Zn", "solid ZnSe from the Materials Project", "solid MgSe from the Materials Project"], "adds_to_formation_energy_eV": 1.85}, "unpaired_electrons": {"+2": 0, "-1": 1, "-2": 0}, "capture_of_a_carrier": {"charge_before": -1, "captures": "electron", "zero_phonon_line_eV": 1.83, "relaxation_energy_eV": 0.51, "mean_phonon_energy_meV": 28, "huang_rhys_factor": 18.4, "classical_barrier_to_nonradiative_capture_eV": 0.85, "emission_peak_if_radiative_eV": 1.32, "emission_width_at_300_K_eV": 0.4}}, "structure": {"cell": {"a": 11.991, "b": 6.971, "c": 6.532}, "sites": [["Mg", "8b", 0.1706, 0.1625, 0], ["Zn", "4a", 0, 0.3251, 0.4845], ["Se", "4a", 0, 0.3421, 0.8607], ["S", "8b", 0.163, 0.1692, 0.3759]], "relaxed_in": "r²SCAN", "starting_structure": "a calculated one from the Alexandria database"}, "ground_state": {"method": "r²SCAN", "program": "our DFT code", "energy_above_hull_meV_per_atom": 36, "magnetic_order": "none"}, "notes_on_the_results": {"notes": ["Aligned by the mean electrostatic potential, HSE06's valence-band top lies 0.40 eV below r²SCAN's, and its conduction-band bottom 0.04 eV above r²SCAN's, whose gap is 3.37 eV with the supercell's settings. Unless it is said below, a deep level stays put while those edges move, so its depth changes by that edge's shift.", "The level (+2/−1) isn't settled, since if the localised hole comes out too deep, it comes out too near the valence band. The crossing (+2/−2) doesn't depend on that, and lies 1.24 eV above the valence-band top. At the level (−1/−2) the hole is localised on a single Se (one with 1 Mg and 2 Zn neighbours). Its energy is taken from the orbital that it empties, in the distorted cell with that orbital filled, since r²SCAN would spread it out, and moves with the valence-band top from r²SCAN to HSE06.", "At a charge of −2, its 3 nearest S (at first 2.45 Å away) move about 0.05 Å outwards, and its nearest Se (at first 2.57 Å away) moves about 0.15 Å inwards. At a charge of +2, one Se atom nearby moves 3.1 Å, into the empty site, and then has 3 S at 2.46 to 2.49 Å. At a charge of −1 the defect has the localised hole. 75% of its orbital is on one Se. The Se's 2 bonds to Zn, of 2.39 Å, lengthen by 0.12 Å, and its bond to Mg, of 2.51 Å, lengthens by 0.11 Å. The Se moves 0.28 Å relative to those neighbours.", "At a charge of 0 it or the atoms near it can rearrange, but the best such structure that was found misses being stable by 0.18 eV where it comes nearest: one S atom nearby moves 1.3 Å, and then has 1 Se at 2.27 Å and 2 Mg at 2.54 Å.", "These energies put the crystal 36 meV per atom above its competing phases of other formulas, so it is taken as level with them, which narrows the chemical potentials' range or fixes them.", "At a charge of −1 the defect can capture an electron from the conduction-band bottom, which frees 1.83 eV. The atoms then move, by 4.0 amu^½ Å in mass-weighted distance, and give 0.51 eV to phonons, so the emission peaks at 1.32 eV. Of that relaxation, 0.13 eV is the correction for the cell's size, mostly for the ions' polarisation beyond it. The motion and its forces are only those within the cell. By the forces that set off that motion, the phonons' mean energy is 28 meV, and so the Huang–Rhys factor is 18. That makes the band 0.28 eV wide at half its height in the cold, and 0.40 eV at 300 K. The two states' parabolas cross 0.85 eV up, which is the classical barrier to capture without light. Any error in HSE06's gap passes into these energies. Stiff modes rule the phonons' mean energy, so the Huang–Rhys factor is a lower bound. In our tests in GaN, this method's emission peaks were 0.15 to 0.9 eV too low.", "At a charge of +4, +2 and 0 at least one starting structure didn't settle, or rearranged the whole cell, and is left out. At a charge of 0 or above, the vacancy's holes can bond the anions around it in many ways. So further starting structures brought those anions together, or moved one towards the empty site. The most promising new structures, if any, were also relaxed in r²SCAN, and count where it finds them clearly lower. A still lower one isn't ruled out.", "By this method a hole also traps itself in the perfect crystal, by 0.20 eV, so no more than the rest of its depth binds it to the defect.", "These numbers aren't settled, and are only for information. Counted from the valence-band top, the runs put the level (+2/−1) at 1.00 eV.", "With the Fermi level less than 1.03 eV below the conduction-band bottom its energy is below zero, so it would form until it had pushed the Fermi level back.", "The size correction reaches 3.1 eV, so the energy at a charge of +4 and +3 is less sure. At a charge of +2 it has in effect become Se on Mg's site beside a vacancy of Se. No barrier to that change was calculated, so a plain vacancy may persist, with other levels. Only the nearest neighbours are listed, so longer bonds may be left out. HSE06 often makes so wide a gap too narrow, by a few tenths of an eV or, in the widest, by over 2 eV, so levels may lie further from one edge or both than is given, and one just inside the true gap may be missed. The edges' error also passes into the formation energies of charged states, and of those with a shallow or localised carrier."]}, "run_times": {"this_property": ["Our DFT code, r²SCAN single point (12 atoms, 36 k-points): 14 s on 4 vCPUs (Intel Xeon Platinum 8259CL).", "Our DFT code, HSE06 single point (12 atoms, 3×3×3 k-mesh): 29 s on 16 vCPUs (AMD EPYC).", "Our DFT code, r²SCAN single point with band energies (12 atoms, 105 k-points, bands at 4 k-points): 11 s on 4 vCPUs (Intel Xeon 6975P-C).", "Our DFT code, r²SCAN DFPT Γ-point phonons, permittivity and Born charges with their ground state (12 atoms, 36 k-points, further k-points of its own for the field's response): 39 s on 16 vCPUs (AMD EPYC).", "pydefect, finite-size charge corrections, 54 runs: 2 to 4 s each on 4 vCPUs (AMD EPYC), summing to 2.0 min.", "Its runs, timed or not, include those on the perfect crystal, and any on an element, but not those behind its hull of competing phases."]}}